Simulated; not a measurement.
{"material": "perovskite CaTiO₃ with 2 K for Ca and 1 O vacancy in 8 formula units, in the lowest arrangement found, stress-free", "wanted": "its permittivity, soft modes and gap, as a capacitor's dielectric", "series": ["perovskite ATiO₃ with 2 K for A and 1 O vacancy in 8 formula units, in the lowest arrangement found, stress-free: A changes", "perovskite CaTiO₃ with 2 M for Ca and 1 O vacancy in 8 formula units, in the lowest arrangement found, stress-free: M changes"], "method": "Plane-wave PAW DFT in VASP 6.6.1 (a patched build, r10), at 0 K and without spin, in a neutral periodic cell, Ca₆K₂Ti₈O₂₃. It has a cutoff of 600 eV, mostly the GW potentials, a correction for Pulay stress, and 8 k-points, moved a quarter of a step off Γ. The learned potential PET-MAD relaxed all 7 distinct arrangements of the added and missing atoms. It then searched for distortions from 188 shaken starts, and PBEsol relaxed its lowest 6 minima and went on from the lowest. The arrangements had two searches, of which the second and longer favoured symmetric ones, and replaced the first only if PBEsol put it 3 meV per formula unit lower. As the cell repeats, its added K atoms form endless rows of sites under 4 Å apart. Each functional relaxed the atoms and the lattice itself, and went on downhill wherever a vibration at Γ was unstable, alone or with a strain, whose stiffness was taken from the learned potential. So only distortions with this cell's period were tried. Force constants are by central differences: along all 114 directions in PBEsol, and along the soft and polar ones (20 in r²SCAN+rVV10 and 22 in the LDA) in the others, with PBEsol's between the rest. Optical permittivities and Born charges are by perturbation theory, which VASP doesn't have for meta-GGAs. So each permittivity that is labelled r²SCAN+rVV10 has that functional's structure and forces, but PBEsol's optical part and Born charges on that structure. For fields of 1 MV/cm, the atoms are relaxed at fixed strain under the field's forces on their zero-field Born charges, with the symmetry that the field leaves. Gaps are on a finer mesh through Γ. A hybrid's is for the r²SCAN+rVV10 structure, as PBEsol's gap there plus the hybrid's change from it on a coarse mesh. The dielectric-dependent hybrid is PBE0 with its share of exact exchange set to 1 over PBEsol's mean optical permittivity there.", "definitions": "Permittivities are relative and at fixed strain, for one domain with classical ions at 0 K, and have no part from moving walls, hopping defects or carriers. a, b and c are the conventional axes of the ideal perovskite structure, as this cell deforms them. Where it shears them, values along a, b and c are along the three perpendicular directions that lie nearest to them. A mean is a third of the trace. A numerical range is for every force constant being 0.1 eV/Å² stiffer or softer, and a permittivity is given as over a value where a direction that carries a dipole is too flat to resolve. The permittivity between two fields is the change in electric displacement over the change in field, each applied to the relaxed cell. An axis's soft mode is the lowest transverse vibration that gives at least a tenth of the ions' permittivity along it, or else the one that gives most. Where several give about a tenth, a slight change in the forces can change which that is. A negative frequency is an imaginary one. A polar distortion is one that allows a polarisation which the ions on their ideal sites wouldn't, and may be only a dopant's off-centring. Shifts are from the nearest ideal sites, less the anions' mean shift. Their polarisation has no part from the electrons, and includes that of the atoms that move around a dopant or vacancy, which isn't ferroelectricity. Space groups hold within 0.012 Å, and coordinations are Hoppe's effective ones. A cell's framework is the bonds of the cations on Ti's sites, up to 1.3 times each one's mean length. The cell counts as its phase while it keeps most of the ideal framework's bonds, gains few others, and keeps roughly its shape, so it may be tilted, distorted, or rebuilt around a dopant.", "known_errors": ["Against measurements, where the first method is judged by marks that were set beforehand. In these checks alone, a cell with any polar distortion counts as having a 1/ε of 0, since none of the measured crystals is ferroelectric.", "1/ε of titanates and KTaO₃ at room temperature, in r²SCAN+rVV10, PBEsol and the LDA: 5 values are off by a mean 46%, 61% and 32%, or with signs −43%, −61% and −12% (mark 20%). That misses. Scored again afterwards, with each polar cell's own permittivity: 5 values are off by a mean 36%, 42% and 32%, or with signs −33%, −41% and −12%.", "1/ε of rutile, titanates and BaZrO₃ under 50 K, in r²SCAN+rVV10, PBEsol and the LDA: 6 values are off by a mean 32%, 49% and 31%, or with signs −27%, −49% and −2.7% (mark 20%). That misses.", "1/ε between undoped oxides or their axes, in r²SCAN+rVV10, PBEsol and the LDA: 20 changes are off by 23%, 24% and 26% of their mean size (mark 50%); the sign is right in 20, 20 and 20 of 20 (mark 80%). That passes. Scored again afterwards, with each polar cell's own permittivity: 20 changes are off by 24%, 26% and 26% of their mean size; the sign is right in 20, 19 and 20 of 20.", "1/ε with doping or alloying, in rutile, perovskites and MgO, where Al in rutile has only a sign, in r²SCAN+rVV10, PBEsol and the LDA: 7 changes are off by 132%, 122% and 136% of their mean size (mark 50%); the sign is right in 8, 5 and 7 of 10 (mark 80%). That misses. Scored again afterwards, with each polar cell's own permittivity: 7 changes are off by 62%, 72% and 63% of their mean size; the sign is right in 8, 6 and 7 of 10.", "Whether a crystal, alloy or strained film is ferroelectric when cold, in r²SCAN+rVV10, PBEsol and the LDA: it's right in 17, 15 and 17 of 19 (mark 80%). That passes.", "SrTiO₃'s permittivity between ±1 MV/cm at room temperature, from a fit that is probably extrapolated, and which of two directions in rutile a field lowers more, in r²SCAN+rVV10, PBEsol and the LDA: 1 value is off by 39%, 54% and 17%, or with signs 39%, 54% and 17% (mark 30%); the sign is right in 1, 1 and 1 of 1 (mark 100%). That misses.", "Undoped oxides' soft modes at room temperature, in r²SCAN+rVV10, PBEsol and the LDA: 11 values are off by a mean 17%, 27% and 15%, or with signs −14%, −27% and −9% (mark 15%). That misses.", "Undoped oxides' lattice constants at room temperature, in r²SCAN+rVV10, PBEsol and the LDA: 12 values are off by a mean 0.2%, 0.3% and 1.2%, or with signs −0.2%, −0.3% and −1.2% (mark 0.5%). That passes.", "Undoped oxides' optical permittivity, which for the first method is PBEsol's on its structure, in r²SCAN+rVV10, PBEsol and the LDA: 7 values are off by a mean 15%, 16% and 15%, or with signs 15%, 16% and 15% (mark 10%). That misses.", "Undoped oxides' gaps, mostly optical ones, in HSE06, the dielectric-dependent hybrid, r²SCAN+rVV10, PBEsol and the LDA: 18 values are off by a mean 8%, 6%, 29%, 42% and 40%, or with signs −2.6%, 3.0%, −29%, −42% and −40% (mark 10%); 11 changes are off by 38%, 20%, 38%, 48% and 43% of their mean size (mark 50%); the sign is right in 10, 11, 10, 9 and 10 of 11 (mark 80%). That passes.", "Undoped CaTiO₃'s permittivity in r²SCAN+rVV10 is about 290 to 590 along its axes, against a measured 170 at room temperature (quoted by Železný and others).", "A ferroelectric cell's permittivity is that of one frozen domain. So a dopant or strain that makes it more polar can lower it here, and yet raise it at room temperature, by bringing the Curie point nearer. No such permittivity has a check against measurements.", "A finer k-mesh moved a soft mode's force constant by up to 0.1 eV/Å² in rutile, anatase and SrTiO₃, which is about 3% of a permittivity of 100, and 30% of one of 1,000. Equivalent axes can differ by as much. Four cases were repeated whole on finer meshes, which moved their gaps by under 1%.", "In the first 63 repeats in Quantum ESPRESSO, with other potentials, PBEsol's 1/ε differed by a median 3%. Soft crystals differed more: KTaO₃'s permittivity was about 330 here and 2,500 there, and BaO's 109 and 75.", "A doped cell is one arrangement, and not an average over them. So the arrangement, and the cell's shape, can decide the sign of a change, and of a trend with the share.", "The learned potential slightly favours polar forms. Of the first 135 cells that were searched again from another seed, two ended lower, by 1 and 4 meV per formula unit. "], "doubts": ["Some of these results are doubtful; see the notes after them."], "mean_static_permittivity": {"PBEsol": 295, "LDA": 115}, "optical_permittivity_along_a_b_c": {"PBEsol": [6.02, 5.92, 5.83], "LDA": [6.13, 5.98, 5.99]}, "along b (the most polarisable axis in PBEsol)": {"static_permittivity's_numerical_range": {"PBEsol": [499, 1220], "LDA": [144, 169]}, "permittivity_between_fields_of_±1_MV_per_cm": {"PBEsol": 160, "LDA": 119}, "polarisation_gained_in_each_field_uC_per_cm2": {"PBEsol": [14.07, 14.07], "LDA": [10.47, 10.47]}, "energy_stored_in_each_field_J_per_cm3": {"PBEsol": [4.84, 4.84], "LDA": [4.65, 4.65]}}, "soft_mode_along_a_b_c_per_cm": {"PBEsol": [99, 44, 73], "LDA": [98, 90, 71]}, "its_share_of_the_ions'_permittivity": {"PBEsol": [0.4, 0.89, 0.22], "LDA": [0.15, 0.18, 0.39]}, "the_cell's_lowest_and_highest_optical_vibration_per_cm": {"PBEsol": [44, 856]}, "gap_eV": {"PBEsol": 2.38, "LDA": 2.35, "HSE06": 3.89, "dielectric-dependent hybrid": 3.86}, "dielectric-dependent_hybrid's_share_of_exact_exchange": 0.167, "space_group": {"r²SCAN+rVV10": "Pm, with a polar distortion", "PBEsol": "Pm, with a polar distortion", "LDA": "Pm, with a polar distortion"}, "a_b_c_A": {"PBEsol": [3.828, 3.822, 3.845], "LDA": [3.793, 3.783, 3.797]}, "angles_deg": {"PBEsol": [90.0, 90.0, 90.0], "LDA": [90.0, 90.0, 90.0]}, "volume_per_formula_unit_A3": {"PBEsol": 56.26, "LDA": 54.48}, "mean_polar_shift_of_Ti_along_a_b_c_A": {"PBEsol": [0.017, 0.0, 0.083], "LDA": [0.016, 0.0, 0.056]}, "polarisation_of_the_ions'_shifts_by_formal_charges_uC_per_cm2": {"PBEsol": 14.3, "LDA": 10.4}, "mean_angle_at_the_anions_that_join_octahedra_deg": {"PBEsol": 159.3, "LDA": 158.7}, "changes": {"from": "perovskite CaTiO₃, stress-free", "1000 over the mean static permittivity": {"PBEsol": 3.2, "LDA": 3.5, "methods_agree_on_the_sign": "yes", "note": "In PBEsol this change is only an estimate, since a direction in the cell that it's compared with is too flat to resolve. With a force constant of 0.02 eV/Å² there, 1000 over that cell's permittivity is 0.2, but it could be from 0 to 0.9."}, "the permittivity between fields of ±1 MV/cm along the most polarisable axis": {"PBEsol": -48.0, "LDA": -30.0, "methods_agree_on_the_sign": "yes"}, "the gap, in eV": {"PBEsol": -0.05, "LDA": -0.07, "HSE06": -0.08, "dielectric-dependent hybrid": 0.0, "methods_agree_on_the_sign": "too close to tell"}}, "notes_on_the_results": {"doubts": ["In r²SCAN+rVV10 and PBEsol a vibration that carries a dipole is so soft that the static permittivity along b (the most polarisable axis in PBEsol) is uncertain by more than 20%.", "The functionals differ more than twofold on the static permittivity along b (the most polarisable axis in PBEsol).", "In r²SCAN+rVV10, PBEsol and the LDA the cell is polar, so its permittivity may be a frozen ferroelectric's, and far from that at room temperature."]}, "run_times": ["a search with the learned potential PET-MAD (39 atoms): 253 s on 16 vCPUs (AMD EPYC).", "a search with the learned potential PET-MAD (39 atoms): 280 s on 32 vCPUs (Intel Xeon).", "PBEsol relaxation in VASP, 8 runs (39 atoms): 208 to 1,295 s each on 32 vCPUs (AMD EPYC, Intel Xeon).", "PBEsol forces on displaced atoms in VASP, 8 runs (39 atoms): 933 to 1,896 s each on 32 vCPUs (AMD EPYC, Intel Xeon).", "r²SCAN+rVV10 relaxation in VASP, 2 runs (39 atoms): 856 to 1,568 s each on 32 vCPUs (Intel Xeon).", "PBEsol permittivity and Born charges by perturbation theory in VASP, 2 runs (39 atoms): 1,058 to 1,357 s each on 32 vCPUs (AMD EPYC).", "r²SCAN+rVV10 forces on displaced atoms in VASP, 5 runs (39 atoms): 691 to 1,268 s each on 32 vCPUs (Intel Xeon).", "r²SCAN+rVV10 relaxation under constant forces in VASP, 3 runs (39 atoms): 802 to 1,396 s each on 32 vCPUs (AMD EPYC).", "r²SCAN+rVV10 levels on a fine mesh in VASP (39 atoms): 680 s on 32 vCPUs (Intel Xeon).", "PBEsol relaxation under constant forces in VASP (39 atoms): 806 s on 32 vCPUs (AMD EPYC).", "PBEsol levels on a fine mesh in VASP, 2 runs (39 atoms): 491 to 602 s each on 32 vCPUs (AMD EPYC).", "LDA relaxation in VASP (39 atoms): 508 s on 32 vCPUs (AMD EPYC).", "LDA forces on displaced atoms in VASP, 3 runs (39 atoms): 417 to 1,405 s each on 32 vCPUs (AMD EPYC, Intel Xeon).", "LDA permittivity and Born charges by perturbation theory in VASP (39 atoms): 1,780 s on 32 vCPUs (Intel Xeon).", "LDA relaxation under constant forces in VASP (39 atoms): 487 s on 32 vCPUs (AMD EPYC).", "LDA levels on a fine mesh in VASP (39 atoms): 368 s on 32 vCPUs (Intel Xeon).", "HSE06 single point in VASP (39 atoms): 779 s on 32 vCPUs (Intel Xeon).", "dielectric-dependent hybrid single point in VASP (39 atoms): 597 s on 32 vCPUs (Intel Xeon)."]}